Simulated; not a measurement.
{"formula": "Pd2Ag3Au4", "space_group": "C2/m", "property": "Mössbauer parameters", "of": {"nucleus": "197Au"}, "method": {"name": "r²SCAN", "program": "dft", "known_error": "Those of linear gold(I) were 11 to 38% too small, and those of square-planar gold(III) up to 1.9 mm/s off, most of all where the measured one is near zero."}, "notes": ["Spin–orbit coupling is left out, which can move the gradients at and beside Au. In our tests it moved some heavy elements' by next to nothing, and Bi's in Bi₂Se₃ by over half."], "caution": "Some of these results are doubtful; see the notes after them.", "structure": {"cell": {"a": 12.276, "b": 4.128, "c": 6.301, "beta": 108.69}, "sites": [["Pd", "4i", 0.3343, 0, 0.999], ["Ag", "2a", 0, 0, 0], ["Ag", "4i", 0.1132, 0, 0.6718], ["Au", "4i", 0.2232, 0, 0.3256], ["Au", "4i", 0.445, 0, 0.6689]], "relaxed_in": "r²SCAN", "starting_structure": "a calculated one from the Alexandria database"}, "values": {"sites": {"Au1": {"isomer_shift_mm_per_s": null, "quadrupole_splitting_mm_per_s": 0.33, "Vzz_1e21_V_per_m2": 3.13, "asymmetry": 0.04, "Vzz_axis": "at 39° to its shortest bond (to Pd)"}, "Au2": {"isomer_shift_mm_per_s": null, "quadrupole_splitting_mm_per_s": 0.66, "Vzz_1e21_V_per_m2": 5.94, "asymmetry": 0.53, "Vzz_axis": "along b"}}}, "ground_state": {"method": "r²SCAN", "program": "dft", "energy_above_hull_meV_per_atom": 10, "magnetic_order": "none"}, "notes_on_the_results": {"notes": ["The parameters are for atoms at rest. Velocities are for the γ ray of 77.3 keV. The splitting has the sign of eQVzz, for the ground level's tabulated quadrupole moment Q of +547 mb (Stone, IAEA, INDC(NDS)-0833, 2021). A site's number counts its element's sites in the structure's order.", "At Au1 the isomer shift comes out as +0.48 mm/s.", "At Au1, a coarser mesh of k-points changes the quadrupole splitting by 0.03 mm/s.", "At Au2 the isomer shift comes out as +0.56 mm/s.", "At Au2, a coarser mesh of k-points changes the quadrupole splitting by 0.04 mm/s.", "By Löwdin's projections in the DFT code, Au1's d orbitals hold 9.78 electrons, and dxy + dx²−y² − (dxz + dyz)/2 − dz² is 0.00, with z along the axis of Vzz; Au2's d orbitals hold 9.78 electrons, and dxy + dx²−y² − (dxz + dyz)/2 − dz² is −0.01, with z along the axis of Vzz. These counts move charge from anions to cations, so they compare only between sites with like neighbours, and to about 0.03 electron. A positive imbalance makes Vzz more positive, but uneven p orbitals, which aren't counted, often outweigh it.", "The isomer shift is against a source in Pt, from the density at the nucleus by a straight line that is fitted to the measured shifts of 12 sites. It misses those by nearly a fifth of their range, so the shift isn't given as a value.", "The remaining notes are on the crystal's structure and ground state.", "Another structure of this formula, one from Alexandria in space group C2/m too but with its atoms arranged differently, lies 8 meV per atom below the crystal."]}, "run_times": {"this_property": ["r²SCAN single point with electric field gradients (9 atoms, 2,640 k-points): 2.6 min on 16 vCPUs (Intel Xeon).", "r²SCAN single point with electric field gradients on a coarser k-mesh as a check (9 atoms, 1,375 k-points): 47 s on 16 vCPUs (Intel Xeon).", "r²SCAN single point (9 atoms, 640 k-points): 11 s on 16 vCPUs (AMD EPYC).", "Together these used 57 vCPU-minutes."]}}